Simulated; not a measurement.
{"formula": "Sc2ZrAlN", "space_group": "P4/mmm", "property": "electric field gradients and quadrupole couplings", "method": {"name": "r²SCAN", "program": "dft", "known_error": "In our tests on 74 crystals, 83 quadrupole couplings of various elements lay typically 10% from the measured ones, and within 25% four times in five, though small ones can be far off."}, "notes": ["The gradients are for atoms at rest. Vzz is the tensor's principal value of largest size. A coupling is the size of eQVzz/h, for the isotope's tabulated quadrupole moment Q (Stone, IAEA, INDC(NDS)-0833, 2021)."], "caution": "Some of these results are doubtful; see the notes after them.", "structure": {"cell": {"a": 4.384, "c": 4.469}, "sites": [["Sc", "2e", 0, 0.5, 0.5], ["Zr", "1a", 0, 0, 0], ["Al", "1c", 0.5, 0.5, 0], ["N", "1b", 0, 0, 0.5]], "relaxed_in": "r²SCAN", "starting_structure": "a calculated one from the Alexandria database"}, "values": {"sites": {"Sc": {"Vzz_1e21_V_per_m2": -7.44, "asymmetry": 0.37, "isotope": "45Sc", "quadrupole_coupling_size_MHz": 39.6, "highest_NQR_line_MHz": 8.36}, "Zr": {"Vzz_1e21_V_per_m2": -17.5, "asymmetry": 0.0, "isotope": "91Zr", "quadrupole_coupling_size_MHz": 74.6, "highest_NQR_line_MHz": 22.4}, "Al": {"Vzz_1e21_V_per_m2": 0.27, "asymmetry": 0.0, "Vzz_axis": "along c", "isotope": "27Al", "quadrupole_coupling_size_MHz": 0.943, "highest_NQR_line_MHz": 0.283}, "N": {"Vzz_1e21_V_per_m2": -0.49, "asymmetry": 0.0, "isotope": "14N", "quadrupole_coupling_size_MHz": 0.243, "highest_NQR_line_MHz": 0.183}}}, "ground_state": {"method": "r²SCAN", "program": "dft", "energy_above_hull_meV_per_atom": 36, "magnetic_order": "none"}, "notes_on_the_results": {"notes": ["By Löwdin's projections, Al's p orbital along the axis of Vzz holds 0.94 electrons, and the two across it 0.92 each on average. These counts move charge from anions to cations, so they compare only between sites with like neighbours, and to about 0.03 electron. In our tests an imbalance of under 0.2 electron followed the gradient poorly.", "At Sc, Zr and N, a coarser mesh of k-points may change the gradient by up to a quarter, or by 0.04 × 10²¹ V/m² where it is small."]}, "run_times": {"this_property": ["r²SCAN single point with electric field gradients, 2 runs (5 atoms): 13 s (2,178 k-points) and 22 s (4,394 k-points) on 4 vCPUs (AMD EPYC).", "r²SCAN single point (5 atoms, 1,008 k-points): 10 s on 4 vCPUs (AMD EPYC).", "Together these used 3.0 vCPU-minutes."]}}